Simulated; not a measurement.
{"formula": "Ge2Sb2Te5", "space_group": "Cm", "property": "surface energy and work function", "of": {"face": "(2 0 -1)", "terminations": ["half a plane of Te, with Sb at 1.16 Å beneath it as cut", "half a plane of Te, with Te at 1.41 Å and Ge at 1.75 Å beneath it as cut"]}, "method": {"name": "r²SCAN+rVV10 on a slab", "program": "dft", "known_error": "In our r²SCAN tests, work functions were 0.2 eV too low on average and up to 0.7 (37 faces of 16 crystals), and five elements' mean surface energies within 21% of measurement; compounds' are untested."}, "notes": ["The surface stress is rough: in our test on one face of a metal, it went from 0.8 to 1.9 N/m with the mesh and the thickness.", "The cut leaves half of one plane on each side, and a face that ends in a whole plane can have very different values.", "The slab's two sides differ, so its energy and stress are their means, and any pair of numbers is in the order of the terminations.", "The slab is bare and stoichiometric. A learned potential (PET-OMat) chose its cut and starting positions, from which r²SCAN+rVV10 relaxed it, with its middle held. A reconstruction may have been missed, and no other thickness was tried.", "The values leave out spin–orbit coupling."], "caution": "Some of these results are doubtful; see the notes after them.", "values": {"mean_surface_energy_J_per_m2": 0.39, "work_function_eV": [4.59, 5.12], "mean_tensile_surface_stress_averaged_over_directions_N_per_m": -0.3, "outer_atoms_move_out_from_slab_middle_A": [{"Te": 0.01}, {"Te": -0.22}]}, "measured": ["Measured on Ge2Sb2Te5 (metastable rock salt, Fm-3m): work function 5.1 eV (film, (111) face, laser photoemission)."], "structure": {"cell": {"a": 13.703, "b": 6.035, "c": 9.691, "beta": 136.11}, "sites": [["Ge", "2a", 0, 0, 0], ["Ge", "2a", 0.208, 0, 0.8004], ["Sb", "2a", 0.3817, 0, 0.5731], ["Sb", "2a", 0.5973, 0, 0.4206], ["Te", "2a", 0.079, 0, 0.4054], ["Te", "2a", 0.2747, 0, 0.1896], ["Te", "2a", 0.4848, 0, 0.0058], ["Te", "2a", 0.6879, 0, 0.8102], ["Te", "2a", 0.891, 0, 0.6189]], "relaxed_in": "r²SCAN+rVV10", "starting_structure": "a calculated one from the Materials Project", "slab": {"atoms": 36, "thickness_A": 13.7, "surface_cell": {"a": 7.37, "b": 11.27, "gamma": 102.4}}}, "ground_state": {"method": "r²SCAN+rVV10", "program": "dft", "energy_above_hull_meV_per_atom": 58, "magnetic_order": "none"}, "notes_on_the_results": {"notes": ["The atoms of so soft a crystal can stay where the learned potential left them, with forces under the limit, so the outer atoms' moves are unsure.", "The cut breaks 4.9 Sb–Te (2.85 to 3.21 Å) and 1.2 Ge–Te (2.75 Å) bonds per nm², besides 3.7 Ge–Te (3.18 to 3.31 Å) contacts, for the two new faces together.", "Another cut of this face gives 0.31 J/m², as the mean of its two sides.", "The remaining notes are on the crystal's structure and ground state.", "Another structure of this formula, one from the Materials Project in space group P-3m1, whose strongest bonds, judged by their lengths, form layers, lies 35 meV per atom below the crystal.", "The ground state's bands, in r²SCAN+rVV10, touch or overlap only slightly, and that functional can close a real gap."]}, "run_times": {"this_property": ["The learned potential PET-OMat, first guess at the structure, which DFT may not use (9 atoms): 11 s on 4 vCPUs (AMD EPYC).", "The learned potential PET-OMat, screening and relaxations of candidate slabs, 3 runs (at most 128 atoms): from 39 s (1 face) to 4.9 min (17 faces) on 16 vCPUs, summing to 6.9 min.", "r²SCAN+rVV10 relaxation in a fixed cell, 5 runs (cell with vacuum): from 37 s (18 atoms, 36 k-points, 5 steps) to 3.3 min (36 atoms, 20 k-points, 8 steps) on 16 vCPUs (AMD EPYC), summing to 8.8 min.", "r²SCAN+rVV10 single point, 10 runs: from 38 s (18 atoms, 81 k-points, cell with vacuum) to 2.4 min (18 atoms, 400 k-points) on 16 vCPUs (AMD EPYC), summing to 14 min.", "r²SCAN+rVV10 single point with band energies, 3 runs (cell with vacuum): from 52 s (18 atoms, 81 k-points, bands at 13 k-points) to 2.3 min (36 atoms, 36 k-points, bands at 14 k-points) on 16 vCPUs (AMD EPYC), summing to 4.1 min.", "Together these used 9.1 vCPU-hours.", "These runs were for 5 cuts of its faces together."]}}